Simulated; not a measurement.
{"formula": "LiGdO2", "space_group": "Pnma", "property": "Mössbauer parameters", "of": {"nucleus": "155Gd"}, "method": {"name": "r²SCAN", "program": "dft", "known_error": "In our tests its isomer shifts missed 17 measured ones by 0.02 mm/s on average, of a range of 0.7."}, "notes": ["The parameters are for atoms at rest. Velocities are for the γ ray of 86.5 keV. The coupling is eQVzz, for the ground level's tabulated quadrupole moment Q of +1270 mb (Stone, IAEA, INDC(NDS)-0833, 2021).", "The isomer shift is against a source in SmPd₃, from the density at the nucleus by a straight line that is fitted to the measured shifts of 17 sites. Thirteen of those sites are in closely related silicides, and none is in an oxide. In our tests on three metals, Vzz was 0.4 to 1.6 times the measured one.", "Spin–orbit coupling is left out, which can move the gradients at and beside Gd. In our tests it moved some heavy elements' by next to nothing, and Bi's in Bi₂Se₃ by over half.", "The gradients are those of the magnetic state, whose order, uneven filling of the orbitals or slight distortion can give a site a gradient or an asymmetry that the structure's symmetry forbids.", "The remaining notes are on the crystal's structure and ground state.", "The gap in r²SCAN is typically 20 to 30% too narrow, by our tests.", "r²SCAN can choose the wrong magnetic order, or give one to a crystal that really has none."], "structure": {"cell": {"a": 11.358, "b": 3.429, "c": 5.306}, "sites": [["Li", "4c", 0.0646, 0.25, 0.096], ["Gd", "4c", 0.3595, 0.25, 0.045], ["O", "4c", 0.0269, 0.25, 0.7448], ["O", "4c", 0.2019, 0.25, 0.2994]], "relaxed_in": "r²SCAN", "starting_structure": "a calculated one from the Materials Project"}, "values": {"sites": {"Gd": {"isomer_shift_mm_per_s": 0.47, "quadrupole_coupling_mm_per_s": 3.32, "Vzz_1e21_V_per_m2": 7.54, "asymmetry": 0.7, "Vzz_axis": "at 84° to its shortest bond (to O)"}}}, "ground_state": {"method": "r²SCAN", "program": "dft", "energy_above_hull_meV_per_atom": 0, "magnetic_order": "antiferromagnetic"}, "notes_on_the_results": {"notes": ["No hyperfine field is given, since in our tests at Eu and Gd its contact part was 3 to 8 times the whole measured field."]}, "run_times": {"this_property": ["r²SCAN single point with electric field gradients (16 atoms, 216 k-points, spin-polarised): 31 s on 16 vCPUs (AMD EPYC)."]}}